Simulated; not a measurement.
{"formula": "LiTlRuBr6", "space_group": "P312", "property": "Mössbauer parameters", "of": {"nucleus": "99Ru"}, "method": {"name": "r²SCAN+rVV10", "program": "dft", "known_error": "In our tests its isomer shifts missed 11 measured ones by 0.06 mm/s on average, of a range of 1.9."}, "notes": ["The parameters are for atoms at rest. Velocities are for the γ ray of 89.4 keV. The coupling is eQVzz, for the excited level's tabulated quadrupole moment Q of +231 mb (Stone, IAEA, INDC(NDS)-0833, 2021).", "The hyperfine field rests on the calculated magnetic order, leaves out its orbital and dipolar parts, which can be as large, and isn't given as a value. In our tests on two oxides, with parallel spins, it was 0.9 and 2.9 times the measured one.", "The isomer shift is against Ru metal, from the density at the nucleus by a straight line that is fitted to the measured shifts of 11 sites. Four of those are complex ions, which we calculated in salts of our own choice. We haven't compared this nucleus's calculated couplings with measured ones.", "Spin–orbit coupling is left out, which can move the gradients at and beside Tl. In our tests it moved some heavy elements' by next to nothing, and Bi's in Bi₂Se₃ by over half.", "The gradients are those of the magnetic state, whose order, uneven filling of the orbitals or slight distortion can give a site a gradient or an asymmetry that the structure's symmetry forbids.", "The gradient at Ru depends on how its open d shell is filled, which spin–orbit coupling, left out here, can change. In our tests on four salts of Fe with nearly degenerate d orbitals, the splittings were mostly 1.6 to 3 times too large.", "The remaining notes are on the crystal's structure and ground state.", "Without a U, the gap in r²SCAN+rVV10 of a compound with moments on an open d shell can be several times too narrow.", "The magnetic orders were compared without spin–orbit coupling, which is strong on Ru, and can change which is lowest.", "r²SCAN+rVV10 can choose the wrong magnetic order, or give one to a crystal that really has none."], "structure": {"cell": {"a": 6.729, "c": 6.768}, "sites": [["Li", "1a", 0, 0, 0], ["Tl", "1d", "1/3", "2/3", 0.5], ["Ru", "1e", "2/3", "1/3", 0], ["Br", "6l", 0.3522, 0.0501, 0.7841]], "relaxed_in": "r²SCAN+rVV10", "starting_structure": "a calculated one from the Alexandria database"}, "values": {"sites": {"Ru": {"isomer_shift_mm_per_s": -0.52, "quadrupole_coupling_mm_per_s": -1.44, "Vzz_1e21_V_per_m2": -18.7, "asymmetry": 0, "Vzz_axis": "along c", "contact_hyperfine_field_T": null}}}, "ground_state": {"method": "r²SCAN+rVV10", "program": "dft", "energy_above_hull_meV_per_atom": 55, "magnetic_order": "antiferromagnetic"}, "notes_on_the_results": {"notes": ["At Ru the calculation gives a contact hyperfine field of size 27.7 T.", "By Löwdin's projections, Ru's d orbitals hold 6.75 electrons, and dxy + dx²−y² − (dxz + dyz)/2 − dz² is −0.50, with z along the axis of Vzz. These counts move charge from anions to cations, so they compare only between sites with like neighbours, and to about 0.03 electron. A positive imbalance makes Vzz more positive, but uneven p orbitals, which aren't counted, often outweigh it."]}, "run_times": {"this_property": ["r²SCAN+rVV10 single point with electric field gradients (18 atoms, 75 k-points, spin-polarised): 40 s on 16 vCPUs (Intel Xeon).", "r²SCAN+rVV10 single point (18 atoms, 75 k-points, spin-polarised): 64 s on 16 vCPUs (Intel Xeon).", "Together these used 28 vCPU-minutes."]}}